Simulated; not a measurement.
{"formula": "RhPt2Bi4", "space_group": "C2/m", "property": "relaxed structure and formation energy", "method": {"name": "r²SCAN", "program": "dft", "known_error": "On compounds other than oxides and halides in our tests, it missed measured formation enthalpies by 0.06 eV per atom and volumes by 1.6% on average. Its competing phases and elements may have used one too. Put on one zero, their energies agreed within 0.13 meV per atom in nine of ten, but about one magnetic run in fifty ended in another state."}, "notes": ["A learned potential took the relaxation's first steps, and DFT finished it. No distortion of lower symmetry was looked for, except any that an order of spins or orbitals brings, so the crystal may be unstable against one.", "The values with spin–orbit coupling rest on a further run, with no atom moved. All the others leave it out. In our tests on four compounds of Pb, formation energies lay 0.12 eV per atom below measured enthalpies on average without the coupling, and 0.03 below with it.", "The hull is built from a list of measured and predicted phases of these elements, in the same method. Most of those were relaxed by a learned potential and then loosely by DFT, which in a few left the potential's cell as it was.", "In our tests the cohesive energies of 22 transition metals missed by 0.4 eV per atom on average, and a compound carries its elements' errors in proportion.", "Without spin–orbit coupling, which lowers free atoms of Tl, Pb, Bi and Po, the cohesive energy is too high.", "The states at the Fermi level are averaged over about 0.1 eV.", "A label such as Bi1 counts that element's sites, in the structure's order.", "The formation energy is relative to fcc Rh, fcc Pt and rhombohedral Bi.", "Our list of phases has no other structure of this formula, so none was compared."], "values": {"formation_energy_eV_per_atom": -0.255, "energy_above_hull_meV_per_atom": 0, "cohesive_energy_eV_per_atom": 3.96, "band_gap_eV": 0.0, "states_at_fermi_level_per_eV_per_atom": 0.44, "unenhanced_sommerfeld_coefficient_mJ_per_K2_per_mol_of_atoms": 1.03, "density_g_per_cm3": 13.01, "volume_Å3_per_atom": 24.24, "magnetic_order": "none", "formation_energy_with_spin_orbit_eV_per_atom": -0.164, "band_gap_with_spin_orbit_eV": 0.0, "states_at_fermi_level_with_spin_orbit_per_eV_per_atom": 0.48, "dimensions_of_bonding": 3, "is_polar": false, "nearest_neighbours_Å": {"Pt–Bi": 2.77, "Rh–Bi": 2.77}, "neighbours": {"Rh": "6 Bi (4 at 2.77 and 2 at 2.81 Å) and 2 Pt at 2.90 Å", "Pt": "6 Bi (3 at 2.77, 1 at 2.81 and 2 at 2.86 Å) and 1 Rh at 2.90 Å", "Bi1": "3 Pt at 2.77 Å and 1 Rh at 2.81 Å", "Bi2": "2 Rh at 2.77 Å and 3 Pt (1 at 2.81 and 2 at 2.86 Å)"}, "shortest_distances_of_other_pairs_Å": {"Bi–Bi": 3.45, "Pt–Pt": 3.97}, "lowest_mixture_of_other_formulas": [{"formula": "PtBi", "space_group": "P6_3/mmc", "share_of_atoms": 0.571, "formation_energy_eV_per_atom": -0.277, "structure_is_from": "the Materials Project"}, {"formula": "RhBi2", "space_group": "P2_1/c", "share_of_atoms": 0.429, "formation_energy_eV_per_atom": -0.22, "structure_is_from": "the Materials Project"}], "energy_above_that_mixture_meV_per_atom": -2}, "structure": {"cell": {"a": 13.268, "b": 4.18, "c": 7.127, "beta": 120.86}, "sites": [["Rh", "2a", 0, 0, 0], ["Pt", "4i", 0.2541, 0, 0.2676], ["Bi", "4i", 0.1175, 0, 0.459], ["Bi", "4i", 0.374, 0, 0.0368]], "relaxed_in": "r²SCAN", "before_relaxation": {"source": "a calculated one from the Alexandria database", "space_group": "C2/m", "cell": {"a": 13.361, "b": 4.217, "c": 7.18, "beta": 120.92}, "sites": [["Rh", "2a", 0, 0, 0], ["Pt", "4i", 0.254, 0, 0.2687], ["Bi", "4i", 0.1164, 0, 0.4591], ["Bi", "4i", 0.3737, 0, 0.0366]]}}, "notes_on_the_results": {"notes": ["The relaxed crystal is itself among the listed phases, one from Alexandria.", "No lower state came from starting with parallel or opposed spins."]}, "run_times": {"relaxation_and_ground_state": ["The learned potential PET-MAD, first guess at the structure, which DFT may not use (7 atoms): 26 s on 4 vCPUs (AMD EPYC).", "r²SCAN single point, 9 runs (7 atoms): from 10 s (189 k-points, light settings) to 34 s (189 k-points, spin-polarised, light settings) on 4 vCPUs (AMD EPYC), summing to 2.4 min.", "r²SCAN single point, 6 runs: from 11 s (7 atoms, 540 k-points) to 26 s (14 atoms, 144 k-points, spin-polarised, light settings) on 16 vCPUs (AMD EPYC), summing to 1.9 min.", "r²SCAN relaxation, 2 runs (7 atoms): 15 s (240 k-points, 5 steps) and 19 s (540 k-points, 4 steps) on 16 vCPUs (AMD EPYC).", "r²SCAN single point with band energies (7 atoms, 288 k-points, bands at 386 k-points): 29 s on 16 vCPUs (AMD EPYC).", "r²SCAN single point with density of states (7 atoms, 135 k-points, 1,080-point k-mesh for the density of states): 16 s on 16 vCPUs (AMD EPYC).", "r²SCAN+SOC single point with density of states (7 atoms, 135 k-points, 1,080-point k-mesh for the density of states): 62 s on 16 vCPUs (AMD EPYC).", "Together these used 80 vCPU-minutes."]}}